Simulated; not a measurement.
{"film": "amorphous In–Hf–Zn oxide (In:Hf:Zn = 3:1:2)", "defect": "a proton", "series": "Protons in whole cells of amorphous oxides, from film to film", "method": "Plane-wave PAW DFT in our DFT code, at the one k-point (¼, ¼, ¼) and at the film's own fixed lattice. r²SCAN found the structures, with the middle of a smooth cutoff at 330 eV in the searches and then at 540 eV. HSE06, DD-PBE0 and HISS are single points at those structures, at 510 eV. DD-PBE0 has 1/ε∞ = 0.251 of exact exchange, by the film's calculated ε∞, and HISS is a double range-separated hybrid. An even number of electrons was relaxed without spin, and then tested for a lower magnetic state in r²SCAN, but not in the hybrids. \"HSE06, relaxed\" has each structure converged again in HSE06. The search alone was at the k-point (½, ½, ½). A site is named by the metals about its O in the perfect film. The proton was relaxed from three starts on every O, and from more on the lower ones, with no anneal of the film. The hydride was relaxed in holes throughout the cell, and again about the lowest. A minimum or a hop wasn't kept if its atoms that move over 0.5 Å are 20 or more, and form a chain across the cell, and so join their own images. A glass can relax for good when it's disturbed. So at low or limiting minima the defect was undone and the film relaxed, and any gain of over 0.05 eV was added back there, and at each minimum that is nearer to that film than to the first. That test can miss a gain, so a low site may still owe some of its depth to one. It can also find a gain that a form hadn't taken, which puts that form too high. At −1, H was also searched throughout the cell as a hydroxyl beside two electrons that metals trap, mostly by drawing two metals together as the O between them made way, or by making room for a lone pair on any Sn, Sb or Ge. That search was at (¼, ¼, ¼), and passed over any form whose undoing left the glass itself lower. Each such form has its own correction for images. It had no hops, so how fast it arises is unknown. Hops between those minima were then tried in rounds, the likeliest to carry the flow first, by nudged elastic bands or from guessed saddles, and each saddle was converged and relaxed down both sides. It gets the lesser of their gains, and lies no lower than either. A converged elastic band also joins its own ends, at its top, and a low one that failed to was run longer, with twice the images. A band can step over a narrow saddle or a gain, or pass through a minimum or a hop that spans the cell, and so may join its ends too low. The search paired only minima whose O lie within 3.5 Å in the perfect film, and tried at most two hops between two O. But the film can shift two O together, so a last stage also allowed pairs whose O lie further apart, and any hop that was guessed to be low. It tried those that were likely to lower the way across, in up to six rounds. The long-range barrier is the top of the lowest way that was found from a site to its own periodic image, over the cell's lowest site, without the zero-point energy. The diffusivity D is that of one defect in equilibrium on the whole periodic network, as the mean of three axes. The search aims at the lowest way in any direction, so D is often that of one channel, which repeats from cell to cell. Rates are from harmonic transition-state theory with quantum modes and no thermal expansion, times Skodje and Truhlar's tunnelling factor for a parabolic barrier. A prefactor is one saddle's rate divided by exp(−barrier/kT), so it includes the zero-point energy, which the barrier leaves out. Every method's rate has r²SCAN's prefactor, in which any other mode within 15 cm⁻¹ of zero counts as 15. The modes are the whole cell's, at the search's settings. A site's share of the time includes its vibrations' free energy, and a rate from the lowest site counts only for that site's share. Only the sites and saddles that matter most were converged at 540 eV, and have their own hybrids and modes. The rest keep the search's energies, moved as those moved on average, though a hybrid can reorder them by a few tenths of an eV. A step's free energy is never taken as lower than that of either end. Where unconverged minima more than halved D in that way, the weightiest were converged too. A missed hop would make D too low, and a missed deeper site too high. A real film also has rarer and deeper sites than one cell, and other defects that trap, so fewer defects should move more slowly there. A formation energy has the Fermi level at the same method's conduction edge, with the atoms at rest, counts O from ½O₂ and H from ½H₂, and has Kumagai and Oba's correction for a charge's images, as the mean over the cell's converged structures at that charge. The level is the Fermi level at which the lowest forms that were found at the two charges tie, wherever they lie in the cell. It's counted from that edge, so one in the gap is negative. D at the edge is for the Fermi level at the conduction edge, if the proton freely becomes the cell's lowest hydride or, where that was searched, its lowest hydroxyl beside two trapped electrons, which are assumed not to move. It counts H's own three modes in each. A hydride can in fact hop, which may raise it by several decades where the (+1/−1) level is in the gap, while a lower form at −1 would lower it. A metal counts as bonded to O and to H within 2.65 and 2.45 Å for In, 2.75 and 2.45 Å for Hf and 2.5 and 2.25 Å for Zn. A bond to O is broken or made if it passes that by 0.15 Å on both sides.", "film's_making": "The film is modelled by 6 cubic and periodic cells of 145 atoms, with no surface and no hydrogen of their own. They're fully oxidised (In at +3, Hf at +4, Zn at +2), so no cation dopes them, and they have no carriers. A learned potential cooled each from a melt, at 30 K/ps from 1,900 to 700 K, at no pressure. Its cations began mixed at random, and cells so small can't show whether they would separate. 1 more of this film's cells was dropped for beginning to crystallise. r²SCAN relaxed the cells to zero pressure, though a cube keeps a shear stress, mostly of 1 to 2 GPa, and aged them: it put a vacancy (neutral, and +2) or a proton at each O, or a hydride beside each metal atom, relaxed, undid that and relaxed again, and kept forms that were over 0.04 eV lower with no O–O or metal–metal bond. A wider search can still find lower ones. A sputtered or ALD film isn't made so, and its structure may differ.", "known_errors": "The following tests are of the same methods in amorphous In–Ga–Zn oxides, and not in this film. In six cells of different compositions, r²SCAN's search went on with more starts at every O and about 70% more hops, but within its limits on which minima it pairs. That moved the barrier by at most 0.04 eV (3%), and D at 300 °C by at most 0.4 of a decade. An anneal by a learned potential, of 32 ps at up to 900 K, then led to a deeper site in two, by 0.12 and 0.18 eV (9 and 15% of the barrier, and about a decade in D), or in all six, by up to 0.5, if changes that span the cell count. In 14 cells the lowest site and the two weightiest saddles were converged again in a cell eight times as large, in r²SCAN at the lower cutoff and with no new search. The heights of 27 saddles moved by 0.12 eV (root mean square; 9% of the mean barrier), and by up to 0.3, while 1 didn't converge. None of those cells was of lowered density. Some of a site's depth in a hybrid may be a gain of the film's that r²SCAN lacks. The remaining tests were of single hops in such films. At the full cutoff and with opposite finite differences, 12 hops' r²SCAN prefactors moved by 0.08 of a decade (root mean square; 20%), but the harmonic approximation itself wasn't tested. At the same structures, 31 r²SCAN barriers differed in VASP by 0.05 eV (root mean square; 6%). Against the RPA at the same structures, 36 barriers of defects with H were on average 12% lower in r²SCAN, and 7 to 8% in HSE06 and DD-PBE0, while HISS's scattered by 12%. For 24 of bare vacancies, the root mean square difference was 5% in HSE06 and DD-PBE0, 10% in r²SCAN and 14% in HISS.", "lab_check": "Nothing that this method gives for defects in this film has been checked against measurements. Against six measured amorphous oxides with Sn or Mg, HSE06's gaps were on average 31% too narrow, and HISS's and DD-PBE0's 12 and 15% off (root mean squares). What follows is of the same method in oxides of In, Ga and Zn alone. For H⁺ in crystalline In₂O₃, HSE06's diffusivity at 450 °C was 6 times the measured one, within our bar of 30 times, but its activation energy was 44% (0.21 eV) too high, which misses our bar of 25%. In amorphous InGaZnO₄, HSE06's diffusivity (a geometric mean of eight cells) was off from four measured ones by a factor of 12 (from the logarithms' root mean square), within the bar of 30, being about 12 times too low at 100 °C and 19 times too high at 400. Its activation energy was 54% (0.44 eV) over the slope through those four, which misses the bar of 25%, and the other methods' were 46 to 68% over. The search was widened after the first comparison, in which HSE06 had a factor of 14 and 61%. The four are from one study, by way of a later paper's figure, of films rich in H whose ratio we took to be 1:1:1, and don't lie on one line: deuterium's slope up to 200 °C is 0.89 eV, and H's from 300 °C is 1.29. In crystalline ZnO, where we set no bar as measured slopes disagree, HSE06's diffusivity at 300 °C was about 85 times two measured ones, which traps may lower. Models of films' anneals and transistors' drift that were built on like calculations have missed their tests against measurements.", "cell": {"name": "cell 5", "atoms": "In30 Hf10 Zn20 O85", "side_Å": 12.21, "film's_density_g/cm³": 7.16, "defects_per_cm³": "5e+20"}, "search": "387 relaxations and 369 tried hops (9 of them in the last stage) gave 303 minima and 288 saddles that were kept. Of those, 6 sites and 10 tops were converged at 540 eV and kept, which in r²SCAN at 300 °C have 99% of the defect's time and 68% of the resistance. The main ones are given.", "lowest_sites": [{"site": "O 129 (InHfZn)", "hydrogen": [{"nearest_O_Å": 0.971, "next_O_Å": 1.95, "between_those_O_Å": 2.84, "nearest_O's_metals": "Zn at 1.90 Å (4 O), Hf at 2.23 Å (7 O)", "Bader_charge_e": 0.58}], "film's_change": {"furthest_move": "O by 0.48 Å", "bonds_broken": "1 In–O and 1 Zn–O", "bonds_made": "1 Hf–O and 1 Zn–O"}, "over_the_lowest_eV": {"r²SCAN": 0.0, "HSE06": 0.0, "DD-PBE0": 0.0, "HISS": 0.07, "HSE06, relaxed": 0.0}, "share_of_the_defect's_time_in_r²SCAN": {"100 °C": "98%", "400 °C": "90%"}}, {"site": "O 74 (In2Hf)", "hydrogen": [{"nearest_O_Å": 1.016, "next_O_Å": 1.55, "between_those_O_Å": 2.55, "nearest_O's_metals": "Hf at 2.19 Å (6 O), In at 2.24 Å (6 O), In at 2.49 Å (7 O)", "Bader_charge_e": 0.62}], "film's_change": {"furthest_move": "Zn by 0.82 Å", "move_over_0.5_Å": "1 Zn, 1 O and 2 In", "bonds_broken": "1 In–O and 2 Zn–O", "bonds_made": "1 In–O and 1 Zn–O"}, "over_the_lowest_eV": {"r²SCAN": 0.09, "HSE06": 0.03, "DD-PBE0": 0.03, "HISS": 0.0, "HSE06, relaxed": 0.03}, "share_of_the_defect's_time_in_r²SCAN": {"100 °C": "1%", "400 °C": "4%"}}], "lowest_way_across_in_r²SCAN": {"steps": 23, "sites": "O 118 (In2HfZn2), O 74 (In2Hf), O 117 (In2HfZn), O 138 (InZn3), O 101 (InZn3), O 140 (InHfZn2), O 131 (In3Zn), O 123 (In3Zn), O 125 (InHfZn), O 118 (In2HfZn2)"}, "limiting_steps": [{"step": "the proton turns on its O", "top": "a saddle", "sites": ["In2Hf"], "H_moves_Å": 2.55, "film's_change": {"furthest_move": "O by 0.69 Å", "move_over_0.5_Å": "1 O"}, "hydrogen": [{"nearest_O_Å": 0.961, "next_O_Å": 2.23, "between_those_O_Å": 2.58, "nearest_O's_metals": "Hf at 2.05 Å (6 O), In at 2.10 Å (6 O)", "Bader_charge_e": 0.53}], "atoms_within_3.5_Å_of_the_moving_H_xyz": "H 0.00 0.00 0.00; O 0.07 0.48 -0.83; O -1.92 0.84 0.77; Hf -1.91 0.40 -1.30; In 1.00 -0.18 2.14; O 2.28 -0.64 0.58; In 2.08 0.17 -1.35; O -2.03 -1.63 -0.27; O 1.00 1.95 1.82; Zn -0.85 2.36 1.46; O 0.37 -2.63 1.24; O 1.77 -1.90 -1.63; In -2.33 -1.11 1.77; O -0.74 -0.57 3.10; O -1.04 0.34 -3.30", "imaginary_wavenumber_cm⁻¹": 411, "over_the_lowest_site_eV": {"r²SCAN": 1.33, "HSE06": 1.28, "DD-PBE0": 1.29, "HISS": 1.36, "HSE06, relaxed": 1.27}, "prefactor_from_r²SCAN's_lowest_site_THz": {"100 °C": 2.7, "200 °C": 2.8, "300 °C": 3.0, "400 °C": 3.0}, "share_of_the_network's_resistance_in_r²SCAN": {"100 °C": "24%", "400 °C": "22%"}, "sets_the_barrier_in": ["HSE06", "DD-PBE0", "HSE06, relaxed"]}, {"step": "the proton turns on its O", "top": "a saddle", "sites": ["In2HfZn"], "H_moves_Å": 2.24, "film's_change": {"furthest_move": "Zn by 0.36 Å"}, "hydrogen": [{"nearest_O_Å": 0.961, "next_O_Å": 2.1, "between_those_O_Å": 2.9, "nearest_O's_metals": "Zn at 1.99 Å (4 O), In at 2.22 Å (6 O), Zn at 2.33 Å (5 O)", "Bader_charge_e": 0.53}], "atoms_within_3.5_Å_of_the_moving_H_xyz": "H 0.00 0.00 0.00; O 0.03 0.89 0.37; O -0.26 -1.99 0.60; Zn 1.90 0.45 0.87; In -1.17 -1.34 -1.32; Zn -1.45 -1.04 1.83; O -1.57 0.78 -2.07; In -1.88 1.99 0.49; O 1.42 1.00 -2.24; O 2.66 -0.95 -0.16; O -2.68 -0.98 0.07; O 0.54 -1.69 -2.40; Zn 1.69 -2.51 0.62; O -1.86 0.80 2.38; Zn 0.90 3.05 0.41; O 1.78 -0.12 2.69; O -0.58 3.21 -0.95; Hf -0.15 2.15 -2.70", "imaginary_wavenumber_cm⁻¹": 591, "over_the_lowest_site_eV": {"r²SCAN": 1.27, "HSE06": 1.13, "DD-PBE0": 1.14, "HISS": 1.09, "HSE06, relaxed": 1.13}, "prefactor_from_r²SCAN's_lowest_site_THz": {"100 °C": 0.83, "200 °C": 0.91, "300 °C": 0.97, "400 °C": 1.0}, "share_of_the_network's_resistance_in_r²SCAN": {"100 °C": "16%", "400 °C": "7%"}}, {"step": "the proton turns on its O", "top": "a saddle", "sites": ["InHfZn2"], "H_moves_Å": 1.76, "film's_change": {"furthest_move": "Zn by 0.42 Å", "bonds_broken": "1 Zn–O"}, "hydrogen": [{"nearest_O_Å": 0.954, "next_O_Å": 2.23, "between_those_O_Å": 2.85, "nearest_O's_metals": "Zn at 1.94 Å (5 O), Hf at 2.09 Å (6 O)", "Bader_charge_e": 0.54}], "atoms_within_3.5_Å_of_the_moving_H_xyz": "H 0.00 0.00 0.00; O -0.60 0.24 -0.70; O -0.71 -0.37 2.09; O 2.14 -0.72 -0.03; In 0.95 -1.45 1.50; Zn 1.90 0.28 -1.69; Zn -1.18 -0.69 -2.30; O -1.15 2.30 0.80; Hf -0.89 2.24 -1.23; In 0.24 1.55 2.22; O 1.13 2.06 -1.63; O 0.31 -2.97 0.08; O 0.76 -0.98 -2.83; O 1.94 0.23 2.54; Zn 1.44 -2.44 -1.62; O -2.25 0.95 -2.28; Zn -2.65 -0.68 1.93", "imaginary_wavenumber_cm⁻¹": 608, "over_the_lowest_site_eV": {"r²SCAN": 1.26, "HSE06": 1.17, "DD-PBE0": 1.18, "HISS": 1.19, "HSE06, relaxed": 1.17}, "prefactor_from_r²SCAN's_lowest_site_THz": {"100 °C": 1.3, "200 °C": 1.4, "300 °C": 1.4, "400 °C": 1.5}, "share_of_the_network's_resistance_in_r²SCAN": {"100 °C": "12%", "400 °C": "5%"}}, {"step": "the proton moves to another O", "top": "a saddle", "sites": ["InHfZn", "In2HfZn2"], "H_moves_Å": 2.98, "film's_change": {"furthest_move": "Zn by 1.18 Å", "move_over_0.5_Å": "2 Zn and 1 O", "bonds_broken": "3 Zn–O", "bonds_made": "2 Zn–O"}, "hydrogen": [{"nearest_O_Å": 1.208, "next_O_Å": 1.22, "between_those_O_Å": 2.36, "nearest_O's_metals": "Hf at 2.21 Å (6 O), In at 2.25 Å (6 O), Zn at 2.36 Å (5 O), In at 2.36 Å (7 O)", "Bader_charge_e": 0.57}], "atoms_within_3.5_Å_of_the_moving_H_xyz": "H 0.00 0.00 0.00; O -1.19 0.17 0.11; O 0.98 -0.69 -0.21; Hf -0.74 -1.96 -0.24; Zn 1.05 1.48 -1.14; O 0.84 1.63 1.76; In -0.73 0.31 2.42; O -0.25 1.11 -2.61; In 2.55 -0.45 1.22; O -0.60 -2.21 1.83; In -2.01 1.80 -1.21; O -0.29 2.90 -0.63; O 2.75 1.49 -0.31; O -0.58 -2.12 -2.28; O 1.27 -0.76 2.90", "over_the_lowest_site_eV": {"r²SCAN": 1.3, "HSE06": 1.3, "DD-PBE0": 1.31, "HISS": 1.4, "HSE06, relaxed": 1.29}, "share_of_the_network's_resistance_in_r²SCAN": {"100 °C": "3%", "400 °C": "2%"}, "sets_the_barrier_in": ["r²SCAN"]}, {"step": "the proton turns on its O", "top": "a saddle", "sites": ["In3Zn"], "H_moves_Å": 2.14, "film's_change": {"furthest_move": "O by 0.73 Å", "move_over_0.5_Å": "2 O", "bonds_broken": "1 In–O and 2 Zn–O", "bonds_made": "1 In–O and 1 Zn–O"}, "hydrogen": [{"nearest_O_Å": 0.964, "next_O_Å": 2.54, "between_those_O_Å": 3.42, "nearest_O's_metals": "In at 2.13 Å (6 O), Zn at 2.18 Å (5 O), In at 2.20 Å (6 O)", "Bader_charge_e": 0.54}], "atoms_within_3.5_Å_of_the_moving_H_xyz": "H 0.00 0.00 0.00; O 0.42 -0.18 -0.85; In 0.48 0.60 2.09; In -1.30 -1.38 -1.52; In 1.17 1.73 -1.43; O -1.11 -0.80 2.15; O -1.11 1.77 1.47; O 1.56 -1.18 1.67; O 1.42 2.03 0.73; O -2.71 -0.13 -0.24; Zn 1.65 -1.97 -0.95; O -0.47 -2.83 -0.09; O -0.87 2.72 -1.19; Hf -2.66 0.45 1.85; O 0.55 -1.97 -2.70; O -1.58 0.07 -3.05; In 0.10 -2.67 2.21", "imaginary_wavenumber_cm⁻¹": 174, "over_the_lowest_site_eV": {"r²SCAN": 1.35, "HSE06": 1.29, "DD-PBE0": 1.3, "HISS": 1.33, "HSE06, relaxed": 1.29}, "prefactor_from_r²SCAN's_lowest_site_THz": {"100 °C": 3.6, "200 °C": 4.1, "300 °C": 4.3, "400 °C": 4.5}, "share_of_the_network's_resistance_in_r²SCAN": {"100 °C": "0%", "400 °C": "1%"}, "sets_the_barrier_in": ["HISS"]}], "long-range_barrier_eV": {"r²SCAN": 1.3, "HSE06": 1.28, "DD-PBE0": 1.29, "HISS": 1.33, "HSE06, relaxed": 1.27}, "its_range_across_methods": {"eV": 0.06, "percent_of_their_mean": 5}, "that_barrier_plus_the_lowest_site's_formation_energy_eV": {"r²SCAN": 0.4, "HSE06": 0.55, "DD-PBE0": 0.87, "HISS": 0.84, "HSE06, relaxed": 0.58}, "level_(+1/−1)_between_the_lowest_forms,_with_H⁻_alone_at_−1,_from_the_conduction_edge_eV": {"r²SCAN": 0.78, "HSE06": 0.62, "DD-PBE0": 0.3, "HISS": 0.31, "HSE06, relaxed": 0.59}, "that_level_with_the_lower_of_H⁻_and_a_hydroxyl_beside_two_trapped_electrons_eV": {"r²SCAN": 0.31, "HSE06": 0.16, "DD-PBE0": -0.16, "HISS": -0.09, "HSE06, relaxed": 0.12}, "methods_agree_on_that_one's_sign": false, "diffusivity": {"100 °C": {"log10_of_D_in_cm²/s": {"r²SCAN": -19.1, "HSE06": -18.4, "DD-PBE0": -18.5, "HISS": -19.0, "HSE06, relaxed": -18.3}, "range_in_decades": 0.8, "log10_of_D_at_the_edge": {"r²SCAN": -19.1, "HSE06": -18.4, "DD-PBE0": -22.9, "HSE06, relaxed": -18.3}, "proton's_over_deuteron's_in_r²SCAN": 2.1}, "200 °C": {"log10_of_D_in_cm²/s": {"r²SCAN": -15.4, "HSE06": -14.9, "DD-PBE0": -15.0, "HISS": -15.3, "HSE06, relaxed": -14.8}, "range_in_decades": 0.6, "log10_of_D_at_the_edge": {"r²SCAN": -15.4, "HSE06": -14.9, "DD-PBE0": -18.4, "HSE06, relaxed": -14.8}, "proton's_over_deuteron's_in_r²SCAN": 1.8}, "300 °C": {"log10_of_D_in_cm²/s": {"r²SCAN": -13.0, "HSE06": -12.6, "DD-PBE0": -12.7, "HISS": -12.9, "HSE06, relaxed": -12.6}, "range_in_decades": 0.4, "log10_of_D_at_the_edge": {"r²SCAN": -13.0, "HSE06": -12.6, "HSE06, relaxed": -12.6}, "proton's_over_deuteron's_in_r²SCAN": 1.7}, "400 °C": {"log10_of_D_in_cm²/s": {"r²SCAN": -11.3, "HSE06": -11.0, "DD-PBE0": -11.1, "HISS": -11.3, "HSE06, relaxed": -11.0}, "range_in_decades": 0.3, "log10_of_D_at_the_edge": {"r²SCAN": -11.3, "HSE06": -11.0, "DD-PBE0": -13.4, "HSE06, relaxed": -11.0}, "proton's_over_deuteron's_in_r²SCAN": 1.6}}, "Arrhenius_fit_of_D": {"activation_energy_eV": {"r²SCAN": 1.3, "HSE06": 1.22, "DD-PBE0": 1.24, "HISS": 1.28, "HSE06, relaxed": 1.22}, "log10_of_D0_in_cm²/s": {"r²SCAN": -1.6, "HSE06": -1.9, "DD-PBE0": -1.8, "HISS": -1.7, "HSE06, relaxed": -1.9}}, "notes": ["The defect was undone at 62 minima of charge +1, and gains of up to 0.15 eV were added back at 2 of all 303.", "At 1 of these sites and saddles the modes failed, or didn't suit a minimum or a saddle, so the others' stand in."], "run_times": ["rough r²SCAN relaxations of a search, in our DFT code, 68 runs (145 atoms): 36 to 506 s each on 4 vCPUs (AMD EPYC, Intel Xeon).", "rough r²SCAN searches for saddles, from guesses or nudged elastic bands, with their descents, in our DFT code, 366 runs (146 atoms): 92 to 2,867 s each on 4 vCPUs (AMD EPYC, Intel Xeon).", "r²SCAN relaxation and single point, in our DFT code, 6 runs (146 atoms): 256 to 1,004 s each on 8 vCPUs (AMD EPYC, Intel Xeon).", "single points in HSE06, DD-PBE0, HISS, with the search for lower states, in our DFT code, 16 runs (146 atoms): 41 to 88 s each on one H100.", "HSE06 relaxation and single point, in our DFT code, 6 runs (146 atoms): 24 to 27 s each on one H100.", "the whole cell's rough r²SCAN force constants, by finite differences, in our DFT code, 16 runs (146 atoms): 111 to 148 s each on one H100.", "r²SCAN saddle search and single point, in our DFT code, 10 runs (146 atoms): 208 to 818 s each on 8 vCPUs (AMD EPYC, Intel Xeon).", "HSE06 saddle search and single point, in our DFT code, 10 runs (146 atoms): 31 to 44 s each on one H100.", "the molecule H₂ in each method, in our DFT code (2 atoms): 128 s on 8 vCPUs (AMD EPYC)."]}